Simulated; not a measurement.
{"formula": "V2FeGe", "space_group": "Ama2", "property": "relaxed structure and formation energy", "method": {"name": "r²SCAN", "program": "dft", "known_error": "On magnetic metals in our tests, it missed measured formation enthalpies by 0.08 eV per atom and volumes by 2% on average. Its competing phases and elements may have used one too. Put on one zero, their energies agreed within 0.13 meV per atom in nine of ten, but about one magnetic run in fifty ended in another state."}, "notes": ["A learned potential took the relaxation's first steps, and DFT finished it. No distortion of lower symmetry was looked for, except any that an order of spins or orbitals brings, so the crystal may be unstable against one.", "The hull is built from a list of measured and predicted phases of these elements, in the same method. Most of those were relaxed by a learned potential and then loosely by DFT, which in a few left the potential's cell as it was.", "In our tests the cohesive energies of 22 transition metals missed by 0.4 eV per atom on average, and a compound carries its elements' errors in proportion.", "The states at the Fermi level are averaged over about 0.1 eV.", "A label such as V1 counts that element's sites, in the structure's order.", "The formation energy is relative to bcc V, ferromagnetic bcc Fe and diamond Ge.", "Our list of phases has no other structure of this formula, so none was compared.", "The relaxed crystal is itself among the listed phases, one from the Materials Project.", "r²SCAN puts the magnetic metals Cr, Fe and Co too low in energy beside many of their compounds, so one that has been made can seem unstable, most of all where that element is among its competing phases. In our tests, the formation energies of CoSb, Co₂P, Zr₂Co, HfCo₂, FeGe, FeSi and Cr₃Si lay about 0.1 to 0.2 eV per atom above measured ones, but those of Pt's alloys with Cr or Fe (CrPt₃, FePt, FePt₃ and Fe₃Pt) lay about as far below.", "r²SCAN can give a metal moments that are too large, or that the real one lacks, and can choose the wrong order."], "structure": {"cell": {"a": 4.634, "b": 6.624, "c": 6.631}, "sites": [["V", "4a", 0, 0, 0], ["V", "4b", 0.25, 0.1194, 0.3711], ["Fe", "4b", 0.25, 0.3725, 0.1153], ["Ge", "4b", 0.25, 0.2452, 0.7449]], "relaxed_in": "r²SCAN", "before_relaxation": {"source": "a calculated one from the Materials Project", "space_group": "Ama2", "cell": {"a": 4.583, "b": 6.561, "c": 6.553}, "sites": [["V", "4a", 0, 0, 0], ["V", "4b", 0.25, 0.116, 0.3734], ["Fe", "4b", 0.25, 0.3708, 0.1189], ["Ge", "4b", 0.25, 0.2419, 0.7444]]}}, "values": {"formation_energy_eV_per_atom": -0.25, "energy_above_hull_meV_per_atom": 70, "cohesive_energy_eV_per_atom": 4.72, "band_gap_eV": 0.0, "states_at_fermi_level_per_eV_per_atom": 0.58, "unenhanced_sommerfeld_coefficient_mJ_per_K2_per_mol_of_atoms": 1.37, "density_g_per_cm3": 7.52, "volume_Å3_per_atom": 12.72, "magnetic_order": "antiferromagnetic", "kind_of_order_is_decided_in_this_method": true, "net_moment_μB_per_formula_unit": 0.0, "dimensions_of_bonding": 3, "is_polar": true, "nearest_neighbours_Å": {"V–Fe": 2.3, "V–V": 2.32, "Fe–Ge": 2.59}, "neighbours": {"V1": "6 V (2 at 2.32, 2 at 2.83 and 2 at 2.90 Å, the nearest two 180° apart), 4 Ge (2 at 2.61 and 2 at 2.62 Å) and 4 Fe (2 at 2.83 and 2 at 2.93 Å)", "V2": "4 Fe (1 at 2.30, 1 at 2.38 and 2 at 2.83 Å), 4 Ge (1 at 2.61 and 3 at 2.62 Å) and 6 V (2 at 2.81, 2 at 2.83 and 2 at 2.90 Å)", "Fe": "8 V (2 at 2.30 to 2.38 and 6 at 2.83 to 2.93 Å), 4 Ge (2 at 2.59, 1 at 2.60 and 1 at 2.61 Å) and 2 Fe at 2.87 Å", "Ge": "4 Fe (2 at 2.59, 1 at 2.60 and 1 at 2.61 Å) and 8 V (3 at 2.61 and 5 at 2.62 Å) [icosahedron]"}, "shortest_distances_of_other_pairs_Å": {"Ge–Ge": 3.99}, "lowest_mixture_of_other_formulas": [{"formula": "V5Ge3", "space_group": "I4/mcm", "share_of_atoms": 0.667, "formation_energy_eV_per_atom": -0.422, "structure_is_from": "the Materials Project"}, {"formula": "VFe3", "space_group": "Immm", "share_of_atoms": 0.333, "formation_energy_eV_per_atom": -0.115, "structure_is_from": "our own calculations"}], "energy_above_that_mixture_meV_per_atom": 70}, "run_times": {"relaxation_and_ground_state": ["r²SCAN single point, 4 runs (8 atoms, spin-polarised): from 78 s (420 k-points, light settings) to 2.2 min (96 k-points) on 4 vCPUs (AMD EPYC), summing to 7.5 min.", "r²SCAN single point, 2 runs (8 atoms, spin-polarised, light settings): 43 s (420 k-points) and 5.6 min (360 k-points) on 16 vCPUs (AMD EPYC).", "r²SCAN relaxation (8 atoms, 360 k-points, spin-polarised, 6 steps): 63 s on 4 vCPUs (Intel Xeon 6975P-C).", "r²SCAN relaxation (16 atoms, 200 k-points, spin-polarised, 6 steps): 45 s on 16 vCPUs (AMD EPYC).", "r²SCAN single point, 7 runs (8 atoms): from 17 s (420 k-points, light settings) to 71 s (864 k-points, spin-polarised) on 4 vCPUs, summing to 3.8 min.", "r²SCAN single point, 9 runs (spin-polarised): from 13 s to 34 s (both of those: 16 atoms, 210 k-points, light settings) on 16 vCPUs (AMD EPYC), summing to 3.2 min.", "r²SCAN single point with band energies (16 atoms, 432 k-points, bands at 206 k-points, spin-polarised): 86 s on 16 vCPUs (AMD EPYC).", "Together these used 4.0 vCPU-hours."]}}